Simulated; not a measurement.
{"material": "amorphous Hf₀.₉Be₀.₁O₁.₉ on monolayer MoSe₂", "family": "amorphous insulators on monolayer channels", "design": {"channel": "MoSe2", "host": "Hf", "guest": "Be", "share": 0.1, "nitrogen": 0}, "what": "one periodic stack of amorphous Hf₀.₉Be₀.₁O₁.₉ and monolayer MoSe₂, with two interfaces", "formula": "Be4Hf37Mo12H8O82Se24", "method": "A stack is periodic, with one perfect trigonal prismatic sheet of 12 formula units between the two faces of a film of the insulator. The film was melted and quenched alone by the learned potential PET-MAD, with every mass set to 25 u, and four hydrogens on each face, which extra anions balance (two H₂O in an oxide). Restraints kept it within 21 Å, the anions apart, and each hydrogen on an anion near its face. That potential, with D3's dispersion, laid the sheet on the film and set the stack's height. Then r²SCAN+rVV10 relaxed its atoms for up to about eight steps at Γ, and r²SCAN at one other k-point lined up the sheet and the film's middle by the potentials at their atoms. The insulator's edges are medians over 6 cells of the glass alone, which PET-MAD quenched and r²SCAN relaxed. They are from PBE0 with 1/ε∞ of exact exchange, in one snapshot of PET-MAD's zero-point and 300 K vibrations. The sheet is cut from the 2H crystal, as r²SCAN+rVV10 relaxes that. Its edges are the free sheet's in HSE06, each moved as spin–orbit coupling moves r²SCAN's. The code is our DFT code, but for the crystal, the spin–orbit shifts and the glass's ε∞, which are VASP's.", "check_against_measurements": {"summary": "This method failed its check, against 20 barriers for holes by photoemission on MoS₂ and WS₂ of one or more layers. A change of insulator was 1.31 eV off (root mean square), where 0.5 was allowed and predicting no change gives 1.28. The values were 1.0 eV off, and the worst, one each of TiO₂ and ZnO, 2.5 eV. Three changes of channel on silica were 0.95 eV off, against 0.57. Six conduction edges by internal photoemission were from 0.4 eV too low to 1.4 eV too high. These figures are from before hydrogen was tethered to the anions in the melt. The channel's gap, which the barrier for electrons subtracts, is unchecked, as are the density, the permittivity and the bonds.", "properties": {}}, "caveats": ["The barriers rest on the dipoles of the film's faces, which the potential and the assumed amount of hydrogen set, and the standard errors leave that out. The potential feels no long-range field, and nothing keeps a film unpolarised. So a stack's barriers are for the film's middle, between faces whose own can differ by 2 eV. An insulator that is grown on a sheet may meet it quite differently, and its screening of the sheet's gap isn't included.", "A stack has a gap if r²SCAN gives it over 0.3 eV at its one k-point. The others are averaged in, and the mean is unsound if they are the majority.", "By our own rule, a cell is partly crystallised if its cations' strongest Bragg peak is over half a perfect crystal's. Glassy ones have 0.15 to 0.4 of it, and some lie between.", "The hybrid's gaps of these glasses can miss those of real films by about 2 eV either way. Silica's is 9.9 eV against a measured 8.9 (Afanas'ev and Stesmans, 2000).", "The quick quench leaves defects in some films, such as molecules of water, or silicon with under four anions."], "this_stack": {"electron_barrier_ev": 2.182, "hole_barrier_ev": 2.111, "r2scan_gap_at_one_k_point_ev": 1.998}, "mean_of_all_stacks": {"electron_barrier_ev": 1.829, "hole_barrier_ev": 2.462, "percent_with_a_gap": 100.0}, "partly_crystallised": false, "strongest_bragg_peak_of_the_cations": 0.32, "closest_pair_across_without_hydrogen": {"atoms": "Se–O", "angstrom": 3.06}, "hydrogens_on_no_anion": 0, "oxygens_with_two_or_more_hydrogens": 0, "quench_ps": 13.8, "structure_from_learned_potential": {"lattice_angstrom": [[11.46, 0.0, 0.0], [-5.73, 9.924, 0.0], [0.0, 0.0, 24.401]], "sites_fractional": [["Mo", 0.181, 0.6663, 0.0632], ["Se", 0.8457, 0.3318, 0.9951], ["Se", 0.8458, 0.3332, 0.1311], ["Mo", 0.3463, 0.9984, 0.064], ["Se", 0.0137, 0.6662, 0.9963], ["Se", 0.0119, 0.6651, 0.1293], ["Mo", 0.1782, 0.166, 0.0639], ["Se", 0.844, 0.8319, 0.9964], ["Se", 0.8451, 0.8318, 0.1318], ["Mo", 0.3443, 0.4983, 0.0633], ["Se", 0.0117, 0.1649, 0.9957], ["Se", 0.0118, 0.1662, 0.1315], ["Mo", 0.512, 0.8338, 0.0634], ["Se", 0.1785, 0.4985, 0.9952], ["Se", 0.1784, 0.4988, 0.1312], ["Mo", 0.5119, 0.3326, 0.0636], ["Se", 0.1817, 0.0006, 0.9971], ["Se", 0.1787, 0.999, 0.1316], ["Mo", 0.6785, 0.6652, 0.0638], ["Se", 0.3446, 0.3318, 0.9956], ["Se", 0.3452, 0.3328, 0.1314], ["Mo", 0.8454, 0.9992, 0.0638], ["Se", 0.512, 0.6662, 0.9958], ["Se", 0.5112, 0.6665, 0.1305], ["Mo", 0.6796, 0.1663, 0.0635], ["Se", 0.3465, 0.8334, 0.995], ["Se", 0.3455, 0.8322, 0.1317], ["Mo", 0.8446, 0.4978, 0.0628], ["Se", 0.5123, 0.1655, 0.996], ["Se", 0.5127, 0.1666, 0.1315], ["Mo", 0.0122, 0.8332, 0.0636], ["Se", 0.6782, 0.4991, 0.9953], ["Se", 0.6791, 0.4988, 0.1312], ["Mo", 0.0118, 0.3321, 0.0633], ["Se", 0.6796, 0.9997, 0.9957], ["Se", 0.6786, 0.9996, 0.1314], ["O", 0.6117, 0.1242, 0.6533], ["O", 0.7335, 0.4491, 0.2914], ["O", 0.8294, 0.1538, 0.6905], ["O", 0.4877, 0.4863, 0.6569], ["Hf", 0.5967, 0.5235, 0.3141], ["O", 0.0567, 0.1249, 0.8127], ["O", 0.0152, 0.9333, 0.8885], ["O", 0.3769, 0.7359, 0.4673], ["Hf", 0.7792, 0.4374, 0.4484], ["Hf", 0.431, 0.7601, 0.6976], ["Hf", 0.4112, 0.2329, 0.7535], ["O", 0.2833, 0.2576, 0.6051], ["Hf", 0.8322, 0.4799, 0.6928], ["Hf", 0.6773, 0.9556, 0.483], ["O", 0.8855, 0.3765, 0.6356], ["O", 0.9459, 0.4045, 0.3217], ["O", 0.128, 0.2759, 0.4866], ["O", 0.1196, 0.8162, 0.4772], ["O", 0.7823, 0.0831, 0.7916], ["O", 0.975, 0.8379, 0.7922], ["O", 0.5094, 0.5119, 0.245], ["O", 0.2249, 0.0429, 0.7428], ["O", 0.9979, 0.843, 0.68], ["O", 0.0377, 0.6101, 0.7113], ["O", 0.8332, 0.2972, 0.4274], ["Hf", 0.8507, 0.2203, 0.3532], ["Hf", 0.0506, 0.4771, 0.5869], ["O", 0.0643, 0.7142, 0.3757], ["O", 0.7171, 0.3701, 0.5259], ["O", 0.465, 0.8463, 0.6211], ["O", 0.3656, 0.5689, 0.5886], ["Hf", 0.6651, 0.8728, 0.799], ["Hf", 0.1358, 0.0097, 0.8173], ["O", 0.5456, 0.8274, 0.3374], ["O", 0.946, 0.6921, 0.875], ["O", 0.5309, 0.6919, 0.7671], ["Hf", 0.7838, 0.1819, 0.61], ["O", 0.4566, 0.1623, 0.567], ["Be", 0.6334, 0.3019, 0.3118], ["O", 0.6866, 0.4359, 0.6362], ["Hf", 0.5577, 0.1667, 0.4982], ["Hf", 0.355, 0.7263, 0.5513], ["O", 0.3578, 0.9083, 0.5438], ["O", 0.5075, 0.3137, 0.3288], ["Be", 0.9078, 0.8018, 0.8517], ["Hf", 0.1817, 0.6824, 0.4388], ["Hf", 0.8675, 0.9138, 0.65], ["O", 0.391, 0.037, 0.3526], ["Hf", 0.4216, 0.9971, 0.6239], ["O", 0.0266, 0.6786, 0.2599], ["O", 0.3296, 0.1914, 0.8336], ["O", 0.0111, 0.0771, 0.6964], ["O", 0.0148, 0.2446, 0.3938], ["O", 0.5848, 0.2903, 0.4316], ["Hf", 0.1176, 0.7663, 0.6542], ["O", 0.542, 0.0137, 0.4478], ["O", 0.2232, 0.8778, 0.843], ["Hf", 0.1855, 0.0942, 0.6659], ["O", 0.1027, 0.0482, 0.5017], ["O", 0.3096, 0.8666, 0.6866], ["O", 0.7337, 0.7215, 0.3153], ["Hf", 0.4003, 0.9148, 0.8076], ["O", 0.757, 0.7919, 0.8512], ["O", 0.6278, 0.7868, 0.429], ["Hf", 0.6763, 0.1392, 0.7361], ["O", 0.5319, 0.4269, 0.7602], ["O", 0.3188, 0.7388, 0.7712], ["O", 0.5355, 0.8927, 0.8484], ["Hf", 0.2277, 0.9822, 0.5233], ["O", 0.5751, 0.7946, 0.5369], ["Hf", 0.4325, 0.6738, 0.3959], ["O", 0.7784, 0.7326, 0.5991], ["O", 0.8395, 0.0443, 0.5984], ["O", 0.4165, 0.1795, 0.6716], ["O", 0.7341, 0.0341, 0.3954], ["O", 0.6614, 0.0907, 0.5403], ["O", 0.8773, 0.0498, 0.4903], ["O", 0.8282, 0.6302, 0.4893], ["Hf", 0.9702, 0.1724, 0.7554], ["O", 0.0598, 0.3664, 0.7598], ["Hf", 0.7428, 0.8696, 0.3581], ["O", 0.2659, 0.2789, 0.7117], ["O", 0.753, 0.3368, 0.7451], ["O", 0.3622, 0.1007, 0.4684], ["Hf", 0.0234, 0.1541, 0.5522], ["O", 0.9408, 0.3045, 0.5376], ["Hf", 0.5687, 0.657, 0.5893], ["O", 0.7889, 0.8422, 0.7303], ["Hf", 0.0533, 0.1091, 0.4306], ["O", 0.9219, 0.9036, 0.4028], ["O", 0.2829, 0.561, 0.7009], ["O", 0.9568, 0.6165, 0.6047], ["Be", 0.0934, 0.7276, 0.8509], ["O", 0.5725, 0.4953, 0.5556], ["O", 0.6582, 0.1796, 0.3276], ["O", 0.2105, 0.1534, 0.3867], ["Hf", 0.4873, 0.3282, 0.61], ["O", 0.9845, 0.5353, 0.452], ["O", 0.798, 0.6244, 0.7258], ["Hf", 0.5333, 0.9924, 0.3664], ["O", 0.2188, 0.957, 0.6114], ["Hf", 0.7798, 0.5649, 0.5671], ["O", 0.8485, 0.0504, 0.3075], ["O", 0.1982, 0.6681, 0.6104], ["O", 0.103, 0.3399, 0.6136], ["O", 0.0914, 0.6005, 0.8338], ["O", 0.5918, 0.7391, 0.664], ["O", 0.2044, 0.5293, 0.4095], ["Hf", 0.3942, 0.1866, 0.3887], ["O", 0.1608, 0.563, 0.5157], ["Hf", 0.6118, 0.6052, 0.7225], ["O", 0.0414, 0.0227, 0.6026], ["Hf", 0.0407, 0.3805, 0.4568], ["O", 0.557, 0.9285, 0.7411], ["O", 0.4936, 0.1094, 0.776], ["Be", 0.9, 0.7876, 0.7372], ["O", 0.3278, 0.7898, 0.3746], ["Hf", 0.2789, 0.4139, 0.6547], ["Hf", 0.1415, 0.5612, 0.7647], ["Hf", 0.9472, 0.7484, 0.4274], ["O", 0.8043, 0.5728, 0.3863], ["Hf", 0.9253, 0.5622, 0.3194], ["O", 0.4734, 0.5385, 0.369], ["H", 0.5201, 0.584, 0.2216], ["H", 0.0243, 0.6803, 0.2205], ["H", 0.8911, 0.0537, 0.2731], ["H", 0.2785, 0.7871, 0.3421], ["H", 0.891, 0.5975, 0.8677], ["H", 0.7166, 0.7668, 0.8871], ["H", 0.0452, 0.9064, 0.9203], ["H", 0.3281, 0.2621, 0.8541]]}, "structure_after_r2scan": {"lattice_angstrom": [[11.46, 0.0, 0.0], [-5.73, 9.924, 0.0], [0.0, 0.0, 24.401]], "sites_fractional": [["Mo", 0.2054, 0.6346, 0.0611], ["Se", 0.8705, 0.3012, 0.9931], ["Se", 0.87, 0.3013, 0.1297], ["Mo", 0.3707, 0.9674, 0.0615], ["Se", 0.0379, 0.6345, 0.9935], ["Se", 0.0376, 0.6338, 0.128], ["Mo", 0.2036, 0.1349, 0.0617], ["Se", 0.8674, 0.7998, 0.9948], ["Se", 0.8702, 0.8007, 0.1303], ["Mo", 0.3694, 0.4671, 0.0612], ["Se", 0.0364, 0.1347, 0.9937], ["Se", 0.037, 0.135, 0.1299], ["Mo", 0.5373, 0.8029, 0.0608], ["Se", 0.2033, 0.4672, 0.9929], ["Se", 0.2042, 0.468, 0.1297], ["Mo", 0.5368, 0.3013, 0.0616], ["Se", 0.205, 0.9686, 0.9941], ["Se", 0.2038, 0.9678, 0.1297], ["Mo", 0.7034, 0.6334, 0.0622], ["Se", 0.3698, 0.3007, 0.9933], ["Se", 0.3704, 0.3016, 0.1298], ["Mo", 0.8699, 0.9679, 0.062], ["Se", 0.5374, 0.6347, 0.9934], ["Se", 0.5363, 0.6359, 0.1283], ["Mo", 0.7041, 0.1348, 0.0613], ["Se", 0.3706, 0.8016, 0.9926], ["Se", 0.371, 0.8013, 0.1295], ["Mo", 0.8693, 0.4669, 0.0612], ["Se", 0.5371, 0.1346, 0.9933], ["Se", 0.5371, 0.1345, 0.1296], ["Mo", 0.0367, 0.8014, 0.0615], ["Se", 0.7032, 0.4677, 0.9933], ["Se", 0.7034, 0.4669, 0.1302], ["Mo", 0.037, 0.3017, 0.0617], ["Se", 0.7049, 0.9688, 0.9929], ["Se", 0.7031, 0.9682, 0.1297], ["O", 0.6052, 0.1338, 0.6531], ["O", 0.7258, 0.4551, 0.2926], ["O", 0.8235, 0.1658, 0.6904], ["O", 0.4793, 0.4958, 0.6565], ["Hf", 0.5917, 0.5307, 0.3178], ["O", 0.0443, 0.1275, 0.8118], ["O", 0.0161, 0.9449, 0.89], ["O", 0.3692, 0.7456, 0.4672], ["Hf", 0.771, 0.445, 0.4495], ["Hf", 0.4239, 0.7686, 0.6979], ["Hf", 0.4042, 0.241, 0.7534], ["O", 0.2744, 0.2654, 0.6053], ["Hf", 0.8257, 0.4902, 0.693], ["Hf", 0.6715, 0.9654, 0.4836], ["O", 0.8805, 0.3877, 0.6363], ["O", 0.9399, 0.4136, 0.3226], ["O", 0.1211, 0.2866, 0.4874], ["O", 0.112, 0.8247, 0.4772], ["O", 0.7745, 0.0935, 0.7913], ["O", 0.9667, 0.8431, 0.7932], ["O", 0.5001, 0.5188, 0.25], ["O", 0.2176, 0.051, 0.7423], ["O", 0.992, 0.8547, 0.681], ["O", 0.0314, 0.6186, 0.7125], ["O", 0.8253, 0.3052, 0.428], ["Hf", 0.8442, 0.2291, 0.3541], ["Hf", 0.0448, 0.4865, 0.5874], ["O", 0.0557, 0.7227, 0.3752], ["O", 0.7099, 0.378, 0.5272], ["O", 0.4562, 0.8548, 0.6214], ["O", 0.3558, 0.5778, 0.5884], ["Hf", 0.6591, 0.8839, 0.7997], ["Hf", 0.1285, 0.0175, 0.8166], ["O", 0.5403, 0.8351, 0.3384], ["O", 0.9433, 0.7036, 0.878], ["O", 0.5263, 0.7016, 0.7679], ["Hf", 0.7784, 0.1929, 0.6101], ["O", 0.4488, 0.1713, 0.5674], ["Be", 0.6252, 0.3086, 0.3129], ["O", 0.6778, 0.4429, 0.637], ["Hf", 0.5491, 0.1727, 0.499], ["Hf", 0.347, 0.7364, 0.5511], ["O", 0.354, 0.9207, 0.5437], ["O", 0.5002, 0.3202, 0.3305], ["Be", 0.9034, 0.8123, 0.8535], ["Hf", 0.1738, 0.6908, 0.4381], ["Hf", 0.8603, 0.922, 0.6495], ["O", 0.383, 0.0442, 0.3544], ["Hf", 0.4149, 0.0062, 0.6246], ["O", 0.0095, 0.6841, 0.2578], ["O", 0.3218, 0.1979, 0.8333], ["O", 0.0059, 0.0904, 0.6943], ["O", 0.0075, 0.2529, 0.3949], ["O", 0.5776, 0.2968, 0.4326], ["Hf", 0.1102, 0.775, 0.656], ["O", 0.5351, 0.0215, 0.4479], ["O", 0.2158, 0.8851, 0.8421], ["Hf", 0.1771, 0.1011, 0.6657], ["O", 0.1015, 0.0639, 0.5025], ["O", 0.3035, 0.8759, 0.6885], ["O", 0.7292, 0.7291, 0.3178], ["Hf", 0.393, 0.9231, 0.8061], ["O", 0.7546, 0.8064, 0.8529], ["O", 0.6222, 0.7971, 0.4301], ["Hf", 0.669, 0.1487, 0.736], ["O", 0.5248, 0.4351, 0.7593], ["O", 0.3129, 0.7447, 0.7717], ["O", 0.5276, 0.9026, 0.8479], ["Hf", 0.2191, 0.9897, 0.5241], ["O", 0.5662, 0.8039, 0.5374], ["Hf", 0.4271, 0.6823, 0.3971], ["O", 0.7689, 0.7402, 0.5992], ["O", 0.835, 0.0558, 0.5994], ["O", 0.4095, 0.188, 0.6716], ["O", 0.7275, 0.0429, 0.3963], ["O", 0.6553, 0.0995, 0.5405], ["O", 0.8716, 0.059, 0.4913], ["O", 0.822, 0.6378, 0.4903], ["Hf", 0.9616, 0.1799, 0.7547], ["O", 0.0568, 0.3738, 0.7598], ["Hf", 0.7377, 0.8785, 0.3587], ["O", 0.2606, 0.2877, 0.712], ["O", 0.7459, 0.3465, 0.7448], ["O", 0.3542, 0.107, 0.4691], ["Hf", 0.02, 0.1652, 0.5535], ["O", 0.9336, 0.3157, 0.538], ["Hf", 0.5591, 0.6642, 0.5893], ["O", 0.7848, 0.8574, 0.7307], ["Hf", 0.0456, 0.1173, 0.4316], ["O", 0.9148, 0.9118, 0.4043], ["O", 0.2742, 0.5701, 0.6998], ["O", 0.9467, 0.6265, 0.6074], ["Be", 0.0871, 0.7361, 0.851], ["O", 0.5645, 0.503, 0.556], ["O", 0.6514, 0.1873, 0.328], ["O", 0.2017, 0.1596, 0.3875], ["Hf", 0.4793, 0.3362, 0.6103], ["O", 0.9768, 0.5447, 0.4512], ["O", 0.7906, 0.6359, 0.7246], ["Hf", 0.5264, 0.0006, 0.3668], ["O", 0.2116, 0.9637, 0.6119], ["Hf", 0.7713, 0.5724, 0.568], ["O", 0.8428, 0.0589, 0.3087], ["O", 0.1896, 0.6802, 0.6099], ["O", 0.0963, 0.3487, 0.6135], ["O", 0.0826, 0.6077, 0.8339], ["O", 0.5832, 0.7467, 0.6641], ["O", 0.1969, 0.5376, 0.41], ["Hf", 0.3857, 0.1934, 0.3901], ["O", 0.1527, 0.5735, 0.5156], ["Hf", 0.6039, 0.6136, 0.7226], ["O", 0.0329, 0.0261, 0.6015], ["Hf", 0.0341, 0.39, 0.4575], ["O", 0.5503, 0.937, 0.7411], ["O", 0.4874, 0.1186, 0.7752], ["Be", 0.8926, 0.7983, 0.7376], ["O", 0.3199, 0.7969, 0.3741], ["Hf", 0.2714, 0.4218, 0.6557], ["Hf", 0.1353, 0.5687, 0.7654], ["Hf", 0.9389, 0.755, 0.4279], ["O", 0.7954, 0.5796, 0.3869], ["Hf", 0.9175, 0.5697, 0.3194], ["O", 0.4699, 0.5465, 0.3733], ["H", 0.5067, 0.5902, 0.2272], ["H", 0.0176, 0.6727, 0.2192], ["H", 0.8906, 0.0641, 0.2756], ["H", 0.2709, 0.7981, 0.342], ["H", 0.886, 0.6081, 0.8728], ["H", 0.713, 0.7822, 0.8887], ["H", 0.053, 0.9113, 0.917], ["H", 0.328, 0.2685, 0.8566]]}, "definitions": "The barrier for holes is the channel's valence edge less the insulator's, and that for electrons is the insulator's conduction edge less the channel's. By our own rule, the glass's valence edge passes over one filled level for every 20 anions, which in oxides usually puts it 0.2 to 0.7 eV under the highest, and with nitrogen can put it further. Its conduction edge passes over up to as many empty levels that are spread over fewer than ten atoms.", "run_times": ["r²SCAN and HSE06 on the channel in our DFT code, 2 runs (3 to 12 atoms): 10 to 58 s each on 16 vCPUs (AMD EPYC).", "melt, quench and vibrations of the glass with PET-MAD, 6 runs (104 atoms): 2,281 to 2,843 s each on 4 vCPUs (AMD EPYC).", "r²SCAN relaxation of the glass in our DFT code, 6 runs (104 atoms): 133 to 531 s each on 16 vCPUs (AMD EPYC).", "levels of the glass in our DFT code, once with HSE06 and twice with dielectric-dependent PBE0, 6 runs (104 atoms): 481 to 760 s each on 16 vCPUs (AMD EPYC).", "melt and quench of the film with PET-MAD, 16 runs (131 atoms): 1,726 to 3,492 s each on 4 vCPUs (AMD EPYC).", "relaxation of the sheet on the film with PET-MAD and D3, 16 runs (167 atoms): 483 to 1,497 s each on 4 vCPUs (AMD EPYC).", "r²SCAN+rVV10 relaxation of the stack in our DFT code, 16 runs (167 atoms): 100 to 223 s each on 16 vCPUs (AMD EPYC, Intel Xeon)."]}